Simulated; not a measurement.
{"formula": "SrCaMgBi2", "space_group": "Cmc2_1", "property": "spin–orbit splittings at the band edges", "method": {"name": "r²SCAN with spin–orbit coupling", "program": "dft", "known_error": "In our tests on 11 semiconductors with no atom heavier than tellurium, r²SCAN's split-off energies were typically 5% under the measured ones (in Carrier and Wei, arXiv:cond-mat/0403409), while its gaps are usually too narrow, and its spin splittings have had only one test against measurement (Sakano et al., arXiv:1205.3005)."}, "notes": ["The bands, and so the gap, were made self-consistent with spin–orbit coupling, with no atom moved.", "Coordinates of k are in the reciprocal axes of the conventional cell.", "The remaining notes are on the crystal's structure and ground state.", "The ground state's two gaps alone don't show whether spin–orbit coupling has inverted the bands.", "Without spin–orbit coupling, the gap in r²SCAN+rVV10 of a compound of Pb, Bi or Po can be far wider than the real one, as it is in PbTe and Bi₂Te₃.", "With spin–orbit coupling a gap in r²SCAN+rVV10 is usually too narrow, unless the bands are inverted, so it needn't be nearer the real one than the gap without."], "caution": "Some of these results are doubtful; see the notes after them.", "values": {"r²SCAN_gap_without_the_coupling_eV": 0.54, "r²SCAN_gap_with_the_coupling_eV": 0.11, "valence_top_at": "near k = (0.01, 0.03, 0)", "conduction_bottom_at": "zone-boundary point k = (0, 1, 0)", "valence_spin_splitting_meV": 20, "valence_spin_splitting_coefficient_α_eV_Å": 0.63, "conduction_spin_splitting_meV": 0, "conduction_spin_splitting_coefficient_α_eV_Å": 0.26}, "structure": {"cell": {"a": 4.798, "b": 18.331, "c": 7.412}, "sites": [["Sr", "4a", 0, 0.1978, 0], ["Ca", "4a", 0, 0.02, 0.2968], ["Mg", "4a", 0, 0.4035, 0.1245], ["Bi", "4a", 0, 0.1715, 0.5179], ["Bi", "4a", 0, 0.4371, 0.517]], "relaxed_in": "r²SCAN+rVV10", "starting_structure": "a guess, made by putting other elements into another crystal's structure, and relaxing or resizing it with learned potentials"}, "ground_state": {"method": "r²SCAN+rVV10", "program": "dft", "energy_above_hull_meV_per_atom": 0, "magnetic_order": "none"}, "notes_on_the_results": {"notes": ["In so narrow a gap the coupling may have inverted the bands, which this calculation doesn't check.", "Without the coupling, the valence edge at Γ has three levels within 460 meV. With it, the second pair of levels there lies 265 meV lower than the first, and the third 1.34 eV lower. The closest fit to one threefold level has a split-off energy of 1.17 eV. That doesn't count as a value, since levels so far apart may be unrelated, and fit by chance.", "Without the coupling, the conduction edge isn't a threefold level that lies clear of the other bands, so it gets no split-off energy.", "Spins at the valence edge: the band's two branches lie 20 meV apart. The edge lies 0.017 Å⁻¹ from Γ, where time reversal makes them meet, and 4.2 meV higher than the band there. Near Γ they part by 2αk, with a linear coefficient α of 0.63 eV Å along [0 1 0], 0.52 along [1 0 0], and next to nothing at right angles to both. The spins turn the opposite way to k as k goes round the point, in Dresselhaus's pattern. Their component along any one axis makes up at most 68% of their squared length, with each direction of k weighted by its splitting squared. But the spin–orbit field that splits the branches keeps less to one axis than the spins do, since they follow it more fully along some axes than along others. The field's share, which is the largest α² over the sum of α² along α's three principal axes, is 60%, and counts as the overall share. Rashba's pattern makes up 3% of the spins' squared length, with the same weights.", "Spins at the conduction edge: the band's two branches lie within 1 meV of each other. Near the zone-boundary point k = (0, 1, 0) they part by 2αk, with a linear coefficient α of 0.26 eV Å along [1 0 0] and next to nothing across it. The spins keep mostly to one axis, along [0 1 0]. Their component along it makes up 100% of their squared length, with each direction of k weighted by its splitting squared. Rashba's pattern makes up 49% of the spins' squared length, with the same weights."]}, "run_times": {"this_property": ["r²SCAN single point, 2 runs (10 atoms): 13 s (36 k-points) and 66 s (144 k-points) on 4 vCPUs (AMD EPYC).", "r²SCAN single point with band energies (10 atoms, 80 k-points, bands at 102 k-points): 19 s on 16 vCPUs (AMD EPYC).", "r²SCAN single point with band energies, 4 runs (10 atoms, 80 k-points): from 16 s (bands at 7 k-points) to 47 s (bands at 18 k-points) on 4 vCPUs (AMD EPYC), summing to 2.1 min.", "r²SCAN+SOC single point with band energies (10 atoms, 48 k-points, with a search for the band edges over many further k-points): 1.8 min on 16 vCPUs (AMD EPYC).", "Together these used 47 vCPU-minutes."]}}